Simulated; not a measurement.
{"defect": "a vacancy of O", "passivant": "F", "place": "0.3 Å into the Si₀.₅Ge₀.₅ from interface 1, strained Si₀.₅Ge₀.₅(001) under SiO₂", "stack": "SiO₂ on strained Si₀.₅Ge₀.₅(001)", "series": ["the passivants of one O vacancy (at O208, a vacancy of O) in a stack of SiO₂ on strained Si₀.₅Ge₀.₅(001), by the passivant", "F, at the vacancy that O208 leaves in a stack of SiO₂ on Si(001) (model 3), and in stacks of the same bonding, by the channel's share of Ge"], "model": "The clean cell has 208 atoms and is 10.9 × 10.9 Å in the plane. It repeats 18 Å of Si₀.₅Ge₀.₅ and 12 Å of amorphous SiO₂, with no vacuum. In the plane the Si₀.₅Ge₀.₅ has r²SCAN's lattice constant of Si (a = 5.444 Å). The alloy is ordered, but its atoms that bond to the film's anions are all Si, and so are those that bear H. Its band edges are those of a 16-atom cell, which in r²SCAN lay within 0.06 eV (about 10% of the gap) of the mean of six random 64-atom ones. The film is one small, fully bonded network of about 2.2 g/cm³, which stands in for the glass. The channel's atoms with one, two and three bonds to O number 2, 5 and 2 at interface 1, and 2, 5 and 0 at interface 2. The cell has the bonds of a model of SiO₂ on Si(001). That is one of 48 networks that were annealed by switching bonds under a model of springs, with six H atoms on chosen sorts of site. The learned potential PET-MAD relaxed the lowest, and r²SCAN chose among eight for a low energy, a clean gap, a small field in the channel and a usual density. The cell was aged until 47 anneals and pushes with PET-MAD proposed nothing that r²SCAN put 0.01 eV lower. r²SCAN then relaxed its atoms and its period. A real interface has many local structures, and this is only one. The disorder of so small a cell leaves a built-in field of about 0.5 V/nm in the film, in HSE06, which shifts its levels with depth.", "method": "Plane-wave PAW DFT in our DFT code, with waves that fade out about a cutoff of 510 eV and end at 561, the one k-point (¼, ¼, ¼) and 0.01 eV of Gaussian smearing. The meta-GGA r²SCAN and the screened hybrid HSE06 each relaxed all the atoms, at a fixed lattice. The learned potential PET-MAD, which knows no charge, relaxed 46 starts of the bare defect and 48 with the passivant, and proposed their forms. Rough neutral single points, and then the relaxed states' orbitals, suggested which charges could be stable with the Fermi level between about -1.6 and 2.5 eV on HSE06's scale below. No charge past ±4 was tried, nor past ±2 in a cell that differs from the clean one only by an O atom or an added H. r²SCAN relaxed the likeliest forms, and any that were built by rule, with the charge +2, +1 or 0 when bare and +1, 0 or −1 with the passivant. In each charge that the bare defect or the passivated one held, it also relaxed any new form among the lowest two that another learned potential found from those forms and 32 or more distortions. For the bare and the passivated defect that search had two rounds, whose starts and forms are counted together, repeats included. The second had more and other distortions, and handed up to twice as many forms to r²SCAN. HSE06 relaxed the lowest of them, and further starts. Each charge's lowest state was then solved again with a free spin and a search for lower electronic states. A charge counts only if it stays at the defect, and its periodic images are removed by this study's own solution of Komsa and Pasquarello's model for layered dielectrics. The single points are only of the charges that HSE06 holds. So small a cell can't show a shallow level. A layer's band edges are calculated apart, in the same functional on a k-mesh, and lined up by the potential at its inner atoms. They are the bulk material's, and lack a thin layer's confinement, though a monolayer's are those of the lone sheet. A crystal's have r²SCAN's shift from spin–orbit coupling, which nothing else has, and a glass's lie in the tails of its bands. No energy has vibrations or temperature.", "known_errors": "Against 10 measured activation energies of H₂'s reaction with dangling bonds and of the H's loss, with zero-point terms, HSE06 was 0.35 eV off on average (16% of their size). That missed our marks, but beat predicting no change between like cases. The others' mean misses were: HISS 0.36 eV (17%), r²SCAN 0.39 eV (18%). At the Si and Ge of a channel, its barriers counted from H₂ in the gas were on average 0.33 eV too low (21%), and its energies to free an H atom 0.48 eV too high (18%). Some of the measured barriers count from H₂ dissolved in the oxide, which could move that first error by 0.1 eV (6%) either way. Those are all in Si, SiGe, SiC or SiO₂, and no other material's, passivant's or step's energy was checked. r²SCAN's anharmonic X–H stretches were on average 2.6% from 12 measured ones, some of them on free surfaces. That failed our check, as it did no better between like cases than predicting no change. Against 10 measured levels of dangling bonds at Si and SiC under SiO₂, HSE06 was 0.58 eV off on average (28% of the gap). That failed our check, as it did no better between like cases than predicting no change. On Si its +1/0 levels were on average 0.31 eV too low (28%), and its 0/−1 levels 0.13 eV too high (12%). On SiC those of a C adatom over a second-layer C, which may not be the measured centre, were 2.01 eV too high (62%). Against 46 measured levels of main-group defects in bulk crystals, placed in the middle of such stacks' channels, HSE06 gave a value for 43, and was 0.13 eV off on average (7% of the gap). That missed our marks, but beat predicting no change between like cases. Against 24 measured levels of transition metals placed likewise, HSE06 was 0.18 eV off on average (13% of the gap). That passed our check. Against 9 measured levels in insulators, which are less surely assigned, HSE06 gave a value for 7, and was 0.54 eV off on average (8% of the insulator's calculated gap), mostly too low. That missed our marks, but beat predicting no change between like cases. Against 36 measured valence offsets at insulators, HSE06 was 0.73 eV off on average (36% of their size), mostly too low. That missed our marks, but beat predicting no change between like cases. HSE06's isotropic hyperfine couplings were a median of 22% from 9 measured ones. That missed our marks, but beat predicting no change between like cases. This stack's HSE06 barrier for electrons from Si₀.₅Ge₀.₅ into amorphous SiO₂, as a mean over its interfaces, is 0.70 eV (23%) under one laboratory's measurement. A 4×4 k-mesh moved r²SCAN's formation energies of seven defects by up to 0.03 eV (about 1%) in a stack on Si that is 12 Å wide, and a Si vacancy's by 0.18 eV (about 5%) in one of 11 Å. The search for forms had one round unless the method says two, and it can miss a lower one, above all in a glass. After one round, a harder search put some charge over 0.1 eV lower in r²SCAN in 18 of 70 random defects, by 0.55 eV on average (19% of those formation energies) and up to 1.3. After two, a third round did so in 8 of 50 others, by 0.47 eV on average (23% of those formation energies) and up to 1.0. A state with fewer than two unpaired electrons had our DFT code's light search for lower electronic states, and its standard one lowered none of 180 such states. In 139 defects, VASP's r²SCAN levels on the same structures differed by 0.02 eV on average (0.8% of the first layer's HSE06 gap). In 73 cases drawn at random, a wider search from another seed found a passivated form over 0.1 eV lower in r²SCAN for 21, by up to 3.44 eV (74% of its binding energy). In 69 cases, VASP's r²SCAN binding energy on the same structures differed by 0.03 eV on average (0.5%).", "notes": ["The lone interstitial: In HSE06's charge +1 it brings the new bonds Si55–F209 and Si64–F209. In HSE06's charge −1 it brings the new bond Si55–F209.", "Bare: Other charges were tried only in r²SCAN, which gave none that HSE06 took up. This cell can't show a shallow level.", "With the passivant: The defect may have further levels in its own layer's wider gap, since a charge whose orbital lies in the bands of Si₀.₅Ge₀.₅ can't be kept on it here."], "conventions": "Edges, levels and orbitals count from each functional's own valence edge of Si₀.₅Ge₀.₅, where that layer comes nearest to the bare defect, though a lone interstitial inside that layer counts from the edge at its own place. A built-in field makes that edge vary with depth, which moves any energy that changes the charge. A binding energy is what it takes to remove the passivant, and a reaction energy is negative where passivation gives energy off. An energy at an edge or at mid-gap has the Fermi level there in Si₀.₅Ge₀.₅, and each defect in its lowest held charge. Atoms keep their numbers in the clean stack, added ones follow those, and z runs across the layers. Each near atom is at its periodic image nearest the defect, so a bond may cross the cell's edge. An IAO charge is an atom's charge in our DFT code's intrinsic atomic orbitals.", "band_edges_eV": {"HSE06": {"Si₀.₅Ge₀.₅": {"valence": 0.0, "conduction": 0.74}, "amorphous SiO₂": {"valence": -3.99, "conduction": 3.48}}, "HISS": {"Si₀.₅Ge₀.₅": {"valence": 0.0, "conduction": 0.98}, "amorphous SiO₂": {"valence": -4.53, "conduction": 4.01}}, "TASK": {"Si₀.₅Ge₀.₅": {"valence": 0.0, "conduction": 0.72}, "amorphous SiO₂": {"valence": -3.81, "conduction": 4.69}}, "r²SCAN": {"Si₀.₅Ge₀.₅": {"valence": 0.0, "conduction": 0.42}, "amorphous SiO₂": {"valence": -3.38, "conduction": 2.99}}, "G₀W₀ from HSE06, in the bulk crystal, on HSE06's scale, with no like correction to the defect's levels": {"known_error": "G₀W₀'s edges aren't shown to be better than the hybrids'. It has no vertex terms or vibrations, its gap of Si is 1.41 eV, or 26% over the 1.12 measured at room temperature, and a start from r²SCAN made seven crystals' gaps 6 to 15% narrower.", "Si₀.₅Ge₀.₅": {"valence": -0.55, "conduction": 0.43}}}, "binding_energy_eV": {"against a free F atom": {"with both in charge 0": {"HSE06": 4.18, "HISS": 4.37, "r²SCAN": 4.46}, "at the valence edge": {"HSE06": 4.68, "HISS": 5.05, "r²SCAN": 4.68}, "at mid-gap": {"HSE06": 4.31, "HISS": 4.56, "r²SCAN": 4.53}, "at the conduction edge": {"HSE06": 4.54, "HISS": 4.61, "r²SCAN": 4.73}}, "against interstitial F, as found at one place 8.4 Å into the Si₀.₅Ge₀.₅": {"at the valence edge, where HSE06 gives that the charge +1": {"HSE06": 1.82, "r²SCAN": 1.8}, "at mid-gap, where HSE06 gives that the charge −1": {"HSE06": 1.8, "r²SCAN": 1.71}, "at the conduction edge, where HSE06 gives that the charge −1": {"HSE06": 1.67, "r²SCAN": 1.71}}}, "reaction_energy_at_mid-gap_eV": {"exchanging atoms with F₂ molecules": {"HSE06": -3.53, "HISS": -3.91, "r²SCAN": -3.67}, "from HF, giving off 1/2 H₂": {"HSE06": -0.63, "HISS": -0.87, "r²SCAN": -0.85}}, "effect on the gap of Si₀.₅Ge₀.₅": {"bare, it is neutral across the gap; with the passivant, it has a deep level in the gap": ["HSE06", "HISS", "TASK", "r²SCAN"]}, "lowest_held_charges_as_the_Fermi_level_rises_through_that_gap": {"bare": {"HSE06": ["0"], "HISS": ["0"], "TASK": ["0"], "r²SCAN": ["0"]}, "passivated": {"HSE06": ["+1", "−1"], "HISS": ["+1", "0", "−1"], "TASK": ["+1", "−1"], "r²SCAN": ["+1", "−1"]}}, "charge_transition_levels_eV": {"bare": "No deep level was found.", "passivated": {"+1/0, which are never the lowest together in HSE06": {"HSE06": 0.5, "HISS": 0.68, "TASK": 0.22, "r²SCAN": 0.22}, "+1/−1": {"HSE06": 0.43, "HISS": 0.72, "TASK": 0.14, "r²SCAN": 0.18}, "0/−1, which are never the lowest together in HSE06": {"HSE06": 0.37, "HISS": 0.75, "TASK": 0.06, "r²SCAN": 0.14}}}, "agreement_of_the_functionals": {"spread_of_the_binding_energy_at_mid-gap": "0.25 eV, or 6% of HSE06's binding energy", "all_give_the_reaction_with_the_elements_one_sign": true}, "bare_at_mid-gap_in_HSE06": [{"charge": "0", "net_spin_moment_mu_B": 0, "atoms": [{"atom": "Si99", "bonds_angstrom": {"O190": 1.657, "Si92": 2.361, "Ge91": 2.398, "Si98": 2.613}, "bond_angles_degrees": [99.5, 102.9, 105.4, 107.1, 111.6, 127.8], "iao_charge": 0.58, "iao_charge_in_the_clean_stack": 1.11}, {"atom": "Si98", "bonds_angstrom": {"O203": 1.658, "Ge95": 2.321, "Si90": 2.322, "Si99": 2.613}, "bond_angles_degrees": [96.2, 102.0, 108.2, 109.8, 111.8, 128.6], "iao_charge": 0.58, "iao_charge_in_the_clean_stack": 1.08}], "distances_across_the_defect_angstrom": {"Si99–Si98": 2.61}, "new_bonds_angstrom": {"Si98–Si99": 2.61}, "largest_move_of_a_host_atom_angstrom": {"within 5 Å": 0.28, "beyond": 0.21}, "included_correction_for_periodic_images_eV": 0.0}], "passivated_in_HSE06": [{"charge": "+1", "net_spin_moment_mu_B": 0, "atoms": [{"atom": "F209", "bonds_angstrom": {"Si99": 1.793, "Si98": 1.863}, "bond_angles_degrees": [140.7], "iao_charge": -0.46}, {"atom": "Si99", "bonds_angstrom": {"O190": 1.61, "F209": 1.793, "Si92": 2.333, "Ge91": 2.356}, "bond_angles_degrees": [100.5, 101.8, 109.0, 112.0, 113.9, 117.8], "iao_charge": 1.04, "iao_charge_in_the_clean_stack": 1.11}, {"atom": "Si98", "bonds_angstrom": {"O203": 1.606, "F209": 1.863, "Ge95": 2.285, "Si90": 2.305}, "bond_angles_degrees": [97.3, 101.3, 106.6, 109.6, 114.5, 123.7], "iao_charge": 0.99, "iao_charge_in_the_clean_stack": 1.08}], "distances_across_the_defect_angstrom": {"Si99–Si98": 3.44}, "new_bonds_angstrom": {"Si98–F209": 1.86, "Si99–F209": 1.79}, "largest_move_of_a_host_atom_angstrom": {"within 5 Å": 0.23, "beyond": 0.04}, "included_correction_for_periodic_images_eV": 0.05, "near_atoms_angstrom": {"F209": [-0.35, 0.22, -0.41], "Si98": [0.97, -0.92, -1.06], "O203": [1.63, -1.45, 0.31], "Si99": [-1.69, 1.27, -0.98], "O190": [-2.29, 1.79, 0.42], "O108": [-1.13, -2.67, -0.58], "O200": [1.35, 2.14, 1.78], "Si90": [-0.43, -2.43, -2.09], "Ge95": [2.47, 0.39, -2.18], "Si92": [-0.56, 2.81, -2.32], "Si123": [2.93, -1.99, 1.12], "Si105": [1.94, 3.18, 0.65], "Ge91": [-3.2, -0.04, -2.23], "Ge103": [3.56, 1.82, -0.46], "Ge84": [0.86, 1.46, -3.67], "O157": [-0.15, -2.43, 3.27], "O166": [-1.79, -0.41, 3.66], "O188": [2.41, -2.25, 2.6], "Si81": [-1.81, -1.31, -3.66]}}, {"charge": "0", "net_spin_moment_mu_B": 1, "atoms": [{"atom": "F209", "bonds_angstrom": {"Si98": 1.607}, "iao_charge": -0.53}, {"atom": "Si99", "bonds_angstrom": {"O190": 1.635, "Si92": 2.319, "Ge91": 2.339}, "bond_angles_degrees": [111.6, 114.5, 116.5], "iao_charge": 0.59, "iao_charge_in_the_clean_stack": 1.11}, {"atom": "Si98", "bonds_angstrom": {"F209": 1.607, "O203": 1.626, "Ge95": 2.291, "Si90": 2.309}, "bond_angles_degrees": [102.6, 103.0, 107.7, 111.0, 114.7, 116.2], "iao_charge": 1.1, "iao_charge_in_the_clean_stack": 1.08}], "distances_across_the_defect_angstrom": {"Si99–Si98": 3.54}, "new_bonds_angstrom": {"Si98–F209": 1.61}, "largest_move_of_a_host_atom_angstrom": {"within 5 Å": 0.91, "beyond": 0.16}, "hirshfeld_spins": {"Si99": 0.48, "Si92": 0.07}, "hyperfine_couplings_MHz": [{"atom": "Si99", "isotope": "Si-29", "isotropic": -398.6, "principal_values": [-522.1, -338.6, -335.0]}, {"atom": "F209", "isotope": "F-19", "isotropic": 257.8, "principal_values": [199.9, 201.9, 371.7]}, {"atom": "Si83", "isotope": "Si-29", "isotropic": -43.3, "principal_values": [-54.6, -38.1, -37.1]}, {"atom": "Si92", "isotope": "Si-29", "isotropic": -34.5, "principal_values": [-43.2, -32.0, -28.4]}], "localised_orbitals": [{"eV": -0.51, "spin": "up", "filling": 1.0, "share_on_the_near_atoms": 0.4, "largest_shares": {"Si99": 0.23, "Si92": 0.04, "Ge91": 0.04}}, {"eV": 0.96, "spin": "down", "filling": 0.0, "share_on_the_near_atoms": 0.41, "largest_shares": {"Si99": 0.19, "Si92": 0.04, "Ge88": 0.04, "Si83": 0.04}}], "included_correction_for_periodic_images_eV": 0.0}, {"charge": "−1", "net_spin_moment_mu_B": 0, "atoms": [{"atom": "F209", "bonds_angstrom": {"Si98": 1.626}, "iao_charge": -0.55}, {"atom": "Si99", "bonds_angstrom": {"O190": 1.676, "Si92": 2.354, "Ge91": 2.385}, "bond_angles_degrees": [101.0, 104.9, 109.9], "iao_charge": 0.44, "iao_charge_in_the_clean_stack": 1.11}, {"atom": "Si98", "bonds_angstrom": {"F209": 1.626, "O203": 1.717, "Si90": 2.32, "Ge95": 2.333}, "bond_angles_degrees": [87.9, 92.5, 98.1, 107.1, 120.5, 131.8], "iao_charge": 0.94, "iao_charge_in_the_clean_stack": 1.08}], "distances_across_the_defect_angstrom": {"Si99–Si98": 2.78}, "new_bonds_angstrom": {"Si98–F209": 1.63}, "largest_move_of_a_host_atom_angstrom": {"within 5 Å": 0.77, "beyond": 0.15}, "localised_orbitals": [{"eV": -0.34, "spin": "both", "filling": 1.0, "share_on_the_near_atoms": 0.56, "largest_shares": {"Si99": 0.22, "Si98": 0.07, "Si92": 0.06, "Ge91": 0.05}}], "included_correction_for_periodic_images_eV": 0.03}], "higher_forms_with_the_passivant": {"charge +1": {"r²SCAN": [{"eV_higher": 1.28, "net_spin_moment_mu_B": 0, "new_bonds_angstrom": {"Si98–Si99": 2.5, "Si98–F209": 1.6}, "broken_bonds_angstrom": {"Ge95–Si98": 3.1}}, {"eV_higher": 1.52, "net_spin_moment_mu_B": 0, "new_bonds_angstrom": {"Ge82–Si98": 2.58, "Si90–F209": 1.87, "Si99–F209": 1.74}, "broken_bonds_angstrom": {"Ge82–Si90": 3.45}}]}, "charge 0": {"r²SCAN": [{"eV_higher": 0.08, "net_spin_moment_mu_B": 1, "new_bonds_angstrom": {"Si98–F209": 1.61}}]}, "charge −1": {"HSE06": [{"eV_higher": 0.14, "net_spin_moment_mu_B": 0, "new_bonds_angstrom": {"Si98–Si99": 2.61, "Si99–F209": 1.65}}], "r²SCAN": [{"eV_higher": 0.13, "net_spin_moment_mu_B": 0, "new_bonds_angstrom": {"Si98–Si99": 2.61, "Si99–F209": 1.66}}, {"eV_higher": 0.21, "net_spin_moment_mu_B": 0, "new_bonds_angstrom": {"Si99–F209": 1.6}}, {"eV_higher": 0.29, "net_spin_moment_mu_B": 0, "new_bonds_angstrom": {"Si98–F209": 1.6}}]}}, "run_times": ["r²SCAN relaxation in our DFT code, 43 runs (207 to 209 atoms): 57 to 904 s each on 16 vCPUs (AMD EPYC, AMD EPYC 9755, Intel Xeon, Intel Xeon 6975P-C).", "search of the defect's forms with the learned potential PET-MAD, 6 runs (207 to 209 atoms): 202 to 336 s each on 16 vCPUs (AMD EPYC).", "r²SCAN single point with a search for lower states in our DFT code, 5 runs (207 to 209 atoms): 113 to 291 s each on 16 vCPUs (AMD EPYC, Intel Xeon, Intel Xeon 6975P-C).", "r²SCAN rough single points on the proposed forms in our DFT code, 10 runs (207 to 209 atoms): 23 to 279 s each on 16 vCPUs (AMD EPYC, AMD EPYC 9755, Intel Xeon).", "relaxations with a learned potential, and not DFT, 14 runs (207 to 209 atoms): 5 to 12 s each on one shared H100.", "HSE06 relaxation in our DFT code, 8 runs (208 to 209 atoms): 239 to 5,089 s each on 16 vCPUs (AMD EPYC, AMD EPYC 9755, Intel Xeon, Intel Xeon 6975P-C).", "HSE06 single point with a search for lower states in our DFT code, 2 runs (207 to 208 atoms): 31 to 32 s each on one H200.", "HSE06 relaxation in our DFT code (207 atoms): 20 s on one H200.", "HISS single point with a search for lower states in our DFT code (207 atoms): 59 s on one H200.", "HISS single point with a search for lower states in our DFT code, 4 runs (208 atoms): 51 to 75 s each on one H100.", "TASK single point with a search for lower states in our DFT code, 2 runs (207 to 208 atoms): 99 to 202 s each on 16 vCPUs (AMD EPYC).", "r²SCAN relaxation in our DFT code, 22 runs (208 atoms): 11 to 23 s each on one H100.", "r²SCAN single point with a search for lower states in our DFT code, 3 runs (208 atoms): 12 to 21 s each on one H100.", "HSE06 relaxation in our DFT code, 4 runs (208 atoms): 16 to 23 s each on one H100.", "HSE06 single point with a search for lower states in our DFT code, 3 runs (208 atoms): 35 to 45 s each on one H100.", "TASK single point with a search for lower states in our DFT code, 3 runs (208 atoms): 12 to 18 s each on one H100.", "HSE06 single point with a search for lower states in our DFT code, 3 runs (209 atoms): 578 to 1,014 s each on 32 vCPUs (AMD EPYC, Intel Xeon)."]}